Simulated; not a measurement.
{"formula": "Sr14CaLa", "space_group": "P4/mmm", "property": "magnetic moments under pressure", "method": {"name": "r²SCAN, from cells of slightly less and more volume with the shape and atoms relaxed, at 0 K", "program": "dft", "known_error": "In our tests of r²SCAN on three strongly magnetic metals, the net moment's fall with pressure was within 12% of the measured one in two of them, but three times too small in YFe₂, and in 29 crystals whose d ln m/d ln V was 1 or more, another meta-GGA found no magnetic order in half, and typically differed by a factor of two in the rest."}, "notes": ["The remaining notes are on the crystal's structure and ground state.", "r²SCAN can give a metal moments that are too large, or that the real one lacks, and can choose the wrong order."], "caution": "Some of these results are doubtful; see the notes after them.", "structure": {"cell": {"a": 8.536, "c": 12.057}, "sites": [["Sr", "1a", 0, 0, 0], ["Sr", "1c", 0.5, 0.5, 0], ["Sr", "2e", 0, 0.5, 0.5], ["Sr", "2f", 0, 0.5, 0], ["Sr", "8r", 0.2526, 0.2526, 0.2593], ["Ca", "1b", 0, 0, 0.5], ["La", "1d", 0.5, 0.5, 0.5]], "relaxed_in": "r²SCAN", "starting_structure": "a calculated one from the Alexandria database"}, "values": {"log_moment_slope_with_log_volume": null, "hydrostatic_bulk_modulus_GPa": null}, "ground_state": {"method": "r²SCAN", "program": "dft", "energy_above_hull_meV_per_atom": 39, "magnetic_order": "ferromagnetic", "kind_of_order_is_decided_in_this_method": false}, "notes_on_the_results": {"notes": ["The moments end in another state, even with no strain, so the numbers that follow may be far off, and don't count as results. With 2% less and more volume (steps of 0.02 in ln V), and the shape and atoms relaxed, in the same magnetic order, the pressure changes by +0.25 and −0.23 GPa, which is a bulk modulus of 12.2 GPa. Each 1% of volume changes a by 0.33% and c by 0.34%. The integral of the spin density's size, which is 0.35 μB per atom, changes by −0.94% when squeezed and by +4.18% when stretched. Those make no single slope, as where the spin state changes. The squeezed side alone gives a d ln m/d ln V of 0.47 and the stretched side 2.09, and neither counts as a result.", "Its elastic constants didn't settle whether the structure is mechanically stable, and these results are for it with its symmetry kept.", "The remaining notes are on the crystal's structure and ground state.", "The magnetic order is undecided, since the states that were compared may fill their orbitals differently."]}, "run_times": {"this_property": ["r²SCAN relaxation in a fixed cell, 10 runs (16 atoms, 96 k-points, spin-polarised): from 85 s to 4.0 min (both of those: 2 steps) on 16 vCPUs, summing to 27 min."]}}